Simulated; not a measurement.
{"formula": "Sr2(NO3)(OH)3", "space_group": "P-62m", "property": "Seebeck coefficient against doping and temperature", "of": {"carriers": "holes"}, "method": {"name": "Boltzmann equation at a constant relaxation time, on HSE06's bands with spin–orbit coupling, as our own script fitted them to its levels and r²SCAN's", "program": "The DFT code and BoltzTraP2 26.3.1", "known_error": "In our only tests with gaps over 1 eV in r²SCAN, on three oxides and TiCoSb, whose gaps reach 2.2 eV, it fell short of all 14 measured coefficients, typically by a third."}, "notes": ["BoltzTraP2 interpolated the bands from 51 k-points that symmetry leaves distinct, and misses further points near the edges by about 2 meV.", "Each mass is that of one parabolic band with as many holes and the same conductivity or Seebeck coefficient.", "While one sign of carrier conducts, the coefficient depends on how the relaxation time changes with energy, and not on its length. The second set of values has scattering in proportion to the density of states, which in doped crystals missed measurements by more, nearly always falling short, and sometimes had the wrong sign.", "Doping only moves the Fermi level in the static crystal's bands, which is crude at 10²¹ per cm³. Phonon drag and polarons are left out, and whether the crystal can be so doped or so heated isn't calculated.", "The remaining notes are on the crystal's structure and ground state.", "The gap in r²SCAN is typically 20 to 30% too narrow, by our tests."], "caution": "Some of these results are doubtful; see the notes after them.", "values": {"net_doping_per_cm3": [1e+18, 1e+19, 1e+20, 1e+21], "seebeck_coefficient_microvolt_per_K": {"300 K": [789, 591, 393, 198], "600 K": [860, 661, 463, 266], "900 K": [892, 694, 496, 297]}, "seebeck_coefficient_with_scattering_by_density_of_states_microvolt_per_K": {"300 K": [751, 553, 357, 175], "600 K": [851, 653, 455, 262], "900 K": [888, 690, 492, 294]}, "seebeck_coefficient_by_axis_microvolt_per_K": {"a": {"300 K": [837, 640, 445, 278], "600 K": [937, 739, 541, 341], "900 K": [956, 758, 559, 358]}, "c": {"300 K": [786, 588, 389, 192], "600 K": [850, 651, 453, 256], "900 K": [880, 682, 483, 285]}}, "conductivity_over_relaxation_time_1e18_per_ohm_m_s": {"300 K": [0.0043, 0.043, 0.43, 4.1], "600 K": [0.0039, 0.039, 0.39, 3.9], "900 K": [0.0038, 0.038, 0.38, 3.8]}, "conductivity_over_relaxation_time_by_axis_1e18_per_ohm_m_s": {"a": {"300 K": [0.0004, 0.004, 0.04, 0.4], "600 K": [0.00067, 0.0067, 0.067, 0.71], "900 K": [0.0009, 0.009, 0.09, 0.94]}, "c": {"300 K": [0.012, 0.12, 1.2, 12], "600 K": [0.01, 0.1, 1.0, 10], "900 K": [0.0096, 0.096, 0.95, 9.4]}}, "fermi_level_below_the_valence_band_top_eV": {"300 K": [-0.18, -0.12, -0.06, 0.01], "600 K": [-0.4, -0.28, -0.16, -0.04], "900 K": [-0.64, -0.46, -0.28, -0.1]}, "conductivity_mass_in_electron_masses": {"300 K": [6.6, 6.6, 6.6, 6.9], "600 K": [7.2, 7.2, 7.2, 7.3], "900 K": [7.4, 7.4, 7.5, 7.5]}, "seebeck_mass_in_electron_masses": {"300 K": [9.9, 9.9, 9.8, 9.4], "600 K": [8.5, 8.5, 8.5, 8.3], "900 K": [7.3, 7.3, 7.3, 7.2]}, "highest_power_factor_over_relaxation_time_1e10_W_per_m_K2_s": {"300 K": 16, "600 K": 27, "900 K": 33}, "doping_at_that_power_factor_per_cm3": {"300 K": 1e+21, "600 K": 1e+21, "900 K": 1e+21}, "seebeck_coefficient_at_that_power_factor_microvolt_per_K": {"300 K": 198, "600 K": 266, "900 K": 297}, "gap_of_these_bands_eV": 4.73}, "structure": {"cell": {"a": 6.596, "c": 3.555}, "sites": [["Sr", "2c", "1/3", "2/3", 0], ["N", "1a", 0, 0, 0], ["H", "3g", 0.3082, 0, 0.5], ["O", "3f", 0.8102, 0, 0], ["O", "3g", 0.4543, 0, 0.5]], "relaxed_in": "r²SCAN", "starting_structure": "a measured one from the Crystallography Open Database"}, "ground_state": {"method": "r²SCAN", "program": "dft", "energy_above_hull_meV_per_atom": 0, "magnetic_order": "none"}, "notes_on_the_results": {"notes": ["The holes are so heavy that they may hop rather than move in bands, which the calculation assumes.", "The bands are r²SCAN's, corrected by a fit to HSE06's own levels at 50 k-points. Near the edges the fit misses a point that is left out of it by about 2 meV, on average.", "The bands have a gap of 4.73 eV, against a gap of 3.38 eV in r²SCAN with spin–orbit coupling.", "Within 0.3 eV of their top, the valence bands have maxima at Γ (one valley), at Γ (one valley, 0.05 eV lower), at Γ (one valley, 0.10 eV lower) and at K (2 valleys, in one spin–orbit branch, 0.20 eV lower). Valleys with a barrier of under 15 meV between them count as one. Where the coupling parts the spins, a valley that is named for a point may lie beside it.", "The values without an axis are for grains of all orientations side by side. It can conduct under 5% as well in the plane of a and b as it does at best, so the coefficient there is of little use.", "The highest power factor is sought among the dopings of 10¹⁷ to 10²¹ per cm³ that give the coefficient the carriers' own sign, and leave the Fermi level within 0.5 eV of the gap. At 300, 600 and 900 K it is still rising at one of those limits."]}, "run_times": {"this_property": ["r²SCAN+SOC single point with band energies, 3 runs (12 atoms, 112 k-points): from 7 s (bands at 12 k-points) to 13 s (bands at 60 k-points) on 16 vCPUs (AMD EPYC), summing to 31 s.", "r²SCAN+SOC single point with band energies (12 atoms, 112 k-points, bands at 4 k-points): 12 s on 4 vCPUs (AMD EPYC).", "Gaussian-process model of a hybrid's correction to the bands, 3 runs: 1 to 2 s each on 4 vCPUs (AMD EPYC), summing to 4 s.", "HSE06+SOC single point with band energies, 2 runs (12 atoms, 54 k-points, light settings): 78 s (bands at 17 k-points) and 1.8 min (bands at 21 k-points) on 16 vCPUs (AMD EPYC).", "BoltzTraP2, band interpolation and Boltzmann transport (12 atoms, 16 bands, 51 irreducible k-points): 10 s on 4 vCPUs (AMD EPYC).", "BoltzTraP2, band interpolation and search for valleys (12 atoms, 16 bands, 51 irreducible k-points): 2 s on 4 vCPUs (AMD EPYC).", "Together these used 60 vCPU-minutes."]}}